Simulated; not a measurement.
{"formula": "HoIr2Si2", "space_group": "I4/mmm", "property": "plasma frequency and Fermi velocity", "method": {"name": "r²SCAN", "program": "Our DFT code and BoltzTraP2 26.3.1", "known_error": "In our tests on 28 metals, its plasma frequencies missed the measured ones by 13% in the median and were mostly too high, most of all in the magnets Fe and FeSn, at 1.7 and 2.6 times the measured."}, "notes": ["BoltzTraP2 interpolated the bands from 264 irreducible k-points. The sums over the Fermi surface are at 300 K, without spin–orbit coupling. The plasma frequency is Drude's, unscreened. All electrons are taken to have one mean free path λ, which isn't calculated. Correlations that make electrons heavier are left out.", "The remaining notes are on the crystal's structure and ground state.", "Ho is calculated as trivalent, with its 4f electrons held in the core, so their moment and levels are left out. Its PAW file is pslibrary's, regenerated with an added f projector that was set by agreement with VASP.", "The ground state's values with spin–orbit coupling are our DFT code's without it, plus the changes that VASP finds in r²SCAN, since our DFT code can't add it with our PAW files that hold 4f electrons in the core."], "caution": "The crystal's structure or ground state is in some doubt; see the notes after the results.", "values": {"plasma_frequency_eV": 4.52, "rms_fermi_velocity_1e5_m_per_s": 5.84, "resistivity_times_mean_free_path_1e-16_ohm_m2": 16.5, "lowest_plasma_frequency_eV": 3.92, "highest_plasma_frequency_eV": 5.53, "resistivity_times_mean_free_path_along_best_axis_1e-16_ohm_m2": 11.9, "resistivity_times_mean_free_path_along_worst_axis_1e-16_ohm_m2": 20.5}, "structure": {"cell": {"a": 4.053, "c": 9.884}, "sites": [["Ho", "2a", 0, 0, 0], ["Ir", "4d", 0, 0.5, 0.25], ["Si", "4e", 0, 0, 0.3785]], "relaxed_in": "r²SCAN", "starting_structure": "a calculated one from the Materials Project"}, "ground_state": {"method": "r²SCAN", "program": "our DFT code", "energy_above_hull_meV_per_atom": 0, "magnetic_order_without_4f_moments": "none"}, "notes_on_the_results": {"notes": ["The plasma frequency is 3.92 eV in the ab plane and 5.53 along c, with a root mean square of 4.52. On their own k-mesh, these sums have 0.37 states per eV and atom at the Fermi level.", "The resistivity times λ is 20.5 × 10⁻¹⁶ Ω m² in the ab plane and 11.9 along c, with a harmonic mean of 16.5.", "The remaining notes are on the crystal's structure and ground state.", "Learned potentials relaxed some other structures of this formula and put them higher, and DFT didn't calculate them, so one may still be lower."]}, "run_times": {"this_property": ["Our DFT code, r²SCAN single point with band energies, 3 runs (5 atoms, 576 k-points): from 10 s (bands at 89 k-points) to 15 s (bands at 264 k-points) on 4 vCPUs (AMD EPYC), summing to 39 s.", "BoltzTraP2, band interpolation and Boltzmann transport, 2 runs (5 atoms, 3 bands): 10 s (89 irreducible k-points) and 11 s (264 irreducible k-points) on 4 vCPUs (AMD EPYC).", "Together these used 4.0 vCPU-minutes."]}}